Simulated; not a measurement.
{"fragment": "chd", "formula": "C6H8", "covered_by": "O*, 10 in the cell, or 9.8 a nm²", "abbreviations": {"chd": "1,3-cyclohexadiene, C6H8"}, "face": "Ru(0001)", "about": "Part of a network of reactions for the thermal atomic layer deposition of Ru on itself. The slab was cut from the crystal at rev-vdW-DF2's lattice (a = 2.711, c = 4.276 Å), and is 6.4 Å thick, with its lowest 50% of atoms held. In rev-vdW-DF2's tests of this slab with Cl, CO and an adatom, a finer k-mesh than the energies' moved an energy of adsorption by up to 0.01 eV (0.5%), a wider cell (where the site was the same) by 0.01 eV (0.6%), and more held layers by 0.07 eV (3.3%), where the percentages are of those energies' mean size.", "method": "Plane-wave PAW DFT in our DFT code. rev-vdW-DF2 made the structures and vibrations, from starts that learned potentials proposed, and r²SCAN+rVV10, optB88-vdW and RPBE are single points on those structures. optB88-vdW is close kin to rev-vdW-DF2, so their agreement shows little. RPBE has no dispersion, so it binds large fragments too weakly, to the slab and to each other. A star marks what is adsorbed. Energies are electronic, with no zero-point energy unless they say so. PET-MAD ran with D3 dispersion. The slab is Ru64, with its lowest 32 atoms held, in a cell of 1.02 nm² by 25 Å, with a dipole correction. Its k-mesh is 2×2 shifted for structures and 3×3 shifted for energies, which are extrapolated from a Gaussian smearing of 0.2 eV. Each energy had a search for lower electronic states. rev-vdW-DF2's also tested for a magnet, and the other methods have spin only where it found one. In a bond or a structure the slab's atoms are marked (s) and the layer's (l), and z is from the slab's highest atom under the layer alone. Atoms count as bonded within 1.22 times the sum of their covalent radii plus 0.1 Å, and hollows of different stacking aren't told apart. Wavenumbers are with the slab held still, so by the reduced mass the stretch of a bond to one of its atoms is too low, by up to about half where that atom is much the lighter. The layer is held still too, so the stretch of a heavy atom's bond to one of its light atoms can be several times too low. The layer's copies are spectators, and whatever the equation names is added to them. Every structure has that same count, which stay whole on the slab but are arranged anew, and its energy is taken against the layer alone, as its own search arranged it, which needn't be the lowest way. What is added can squeeze the spectators into the rest of a small cell, which can cost more than on a wide face at this coverage. Only a metal atom that is added, bare or in a complex, may bond to spectators, and not if one of its ligands is their like. Any other bond to one counts as another species, and so as another step. Whether such a layer would form, or last at a process's temperature, isn't tested here.", "the_layer_alone_in_rev-vdW-DF2": {"copies_by_their_bonds": {"O to 3 Ru": 10}}, "known_errors": ["Against 9 binding energies of H, O and small molecules on Ru, Rh and Ir, derived from measurements, the mean absolute error was 0.33 eV (29% of the mean size) in rev-vdW-DF2, 0.49 (43%) in r²SCAN+rVV10, 0.33 (29%) in optB88-vdW and 0.29 (25%) in RPBE. In rev-vdW-DF2, all of them were too strong. RPBE's error is mostly that of NH₃ and two alkanes, which it binds too weakly or not at all. In rev-vdW-DF2, 7 differences between them of over 0.2 eV (0.61 on average) were 25% off, and 100% had the right sign. So rev-vdW-DF2 missed our pass mark (0.2 eV and 25%, with differences under 50% off and 85% right in sign). Trends between faces are barely tested. No measured case had a halogen, a precursor or a large ligand, or was on Mo or a compound.", "That check is of clean faces. Among spectators only two values were checked, water's binding among O on Ru and CO's barrier to burning among O on Rh (with 0.44 of a layer, against the measured 0.5), and the mean absolute error was 0.18 eV (20% of the mean size) in rev-vdW-DF2, 0.33 (37%) in r²SCAN+rVV10, 0.18 (21%) in optB88-vdW and 0.27 (30%) in RPBE. These are too few for a pass.", "A lower arrangement may exist. A fragment that is no step's reactant has seldom had such a start.", "Of 161 random states and tops on covered faces, a search twice as long from another seed found one lower by over 0.1 eV for 29 (18%), by 1.12 eV at most, and only a higher one for 25. It found one for 1 of the 2 that had none.", "In 14 random cases with no spin in the narrower cells, VASP's r²SCAN+rVV10 gave the saddles' heights over their two ends within 0.008 eV of this program's on average (1.0% of their mean size), and 0.04 eV at worst."], "search": "The learned potential PET-MAD relaxed 56 starts, and then 32 changes to the lowest. Some were set aside, as it broke up (1 start). Another learned potential relaxed the lowest again. DFT relaxed 5 of the proposed structures.", "reaction": "chd(g) → chd*", "its_energy_eV": {"covered": {"rev-vdW-DF2": -1.48, "r²SCAN+rVV10": -1.85, "optB88-vdW": -1.4, "RPBE": 0.57, "range": "2.42 eV, 183% of their mean size (0.45 eV without RPBE)", "signs": "differ, but only by RPBE's"}, "clean": {"rev-vdW-DF2": -2.48, "r²SCAN+rVV10": -2.89, "optB88-vdW": -2.29, "RPBE": -0.72}}, "rise_from_the_clean_face_eV": {"rev-vdW-DF2": 0.99, "r²SCAN+rVV10": 1.03, "optB88-vdW": 0.89, "RPBE": 1.29, "range": "0.40 eV, 38% of their mean size (0.14 eV without RPBE)", "signs": "agree"}, "in_rev-vdW-DF2": {"bonded": "C to 1 Ru (×4)", "bonded_on_the_clean_face": "C to 1 Ru (×3); C to 2 Ru; H to 1 Ru", "bonds_to_the_slab_Å": {"C1–Ru(s)": [2.31], "C3–Ru(s)": [2.32], "C5–Ru(s)": [2.21], "C13–Ru(s)": [2.2]}, "own_bonds_Å": {"C1–C3": 1.43, "C3–C5": 1.46, "C5–C7": 1.52, "C7–C10": 1.54, "C1–C13": 1.46, "C10–C13": 1.52}, "bader_charge_e": -0.0, "bader_charges_e": {"C1": -0.11, "C3": -0.12, "C5": -0.13, "C7": 0.03, "C10": 0.03, "C13": -0.13}, "work_function_eV": {"the_layer_alone": 6.38, "with_it": 5.38}, "wavenumbers_cm-1": "108 121 150 232 253 292 332 434 527 537 564 772 805 814 843 860 924 947 968 971 1024 1085 1098 1147 1172 1207 1222 1286 1299 1349 1352 1391 1424 1442 2885 2905 3010 3016 3020 3023 3044 3053", "to_the_nearest_spectators_Å": ["H11–O(l) 2.07", "H9–O(l) 2.08", "H6–O(l) 2.22"], "structure_Å": "C1 0.00 0.00 2.11; H2 -1.04 0.00 2.44; C3 0.73 1.22 2.10; H4 0.23 2.15 2.43; C5 2.19 1.16 2.11; H6 2.66 2.13 2.30; C7 2.74 0.09 3.04; H8 2.66 0.53 4.05; H9 3.81 -0.07 2.87; C10 1.96 -1.24 3.02; H11 2.62 -2.09 2.82; H12 1.55 -1.43 4.03; C13 0.76 -1.25 2.10; H14 0.13 -2.13 2.28; Ru(s) -0.35 1.00 0.06; Ru(s) 2.29 1.02 -0.09; Ru(s) 0.95 -1.27 -0.09; O(l) 3.54 -2.87 1.13; O(l) 4.93 -0.47 1.17; O(l) 2.39 4.04 1.21"}, "run_times": ["a search for a fragment's layers with the learned potential PET-MAD (82 atoms): 707 s on 16 vCPUs (AMD EPYC).", "anneals by molecular dynamics, and relaxations with a learned potential, and not DFT (74 atoms): 107 s on one shared H100.", "relaxations with a learned potential, and not DFT, 2 runs (74 to 88 atoms): 1 to 2 s each on one shared H100.", "rev-vdW-DF2 relaxation of a slab in our DFT code, 10 runs (74 to 88 atoms): 36 to 511 s each on 16 vCPUs (AMD EPYC).", "rev-vdW-DF2 single point on a slab in our DFT code, with a search for lower electronic states, 4 runs (74 to 88 atoms): 19 to 420 s each on 16 vCPUs (AMD EPYC).", "a search for a fragment's poses with the learned potential PET-MAD (78 atoms): 195 s on 16 vCPUs (AMD EPYC).", "a search for a fragment's poses among spectators with the learned potential PET-MAD (88 atoms): 356 s on 16 vCPUs (AMD EPYC).", "r²SCAN+rVV10 single point on a slab in our DFT code, with a search for lower electronic states, 2 runs (74 to 88 atoms): 116 to 218 s each on 16 vCPUs (AMD EPYC).", "optB88-vdW single point on a slab in our DFT code, with a search for lower electronic states, 2 runs (74 to 88 atoms): 38 to 97 s each on 16 vCPUs (AMD EPYC).", "RPBE single point on a slab in our DFT code, with a search for lower electronic states, 2 runs (74 to 88 atoms): 33 to 85 s each on 16 vCPUs (AMD EPYC).", "rev-vdW-DF2 force constants of an adsorbate by finite differences in our DFT code, 3 runs (88 atoms): 462 to 700 s each on 16 vCPUs (AMD EPYC)."]}